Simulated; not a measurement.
{"formula": "Ca2Bi2Se5", "space_group": "P-3m1", "property": "self-trapping of a carrier as a small polaron", "of": {"carrier": "hole"}, "method": {"name": "r²SCAN+rVV10 supercell at one k-point, searched from several distortions in PBEsol, with the carrier's self-interaction avoided by taking its energy from an orbital of the distorted, neutral cell and its forces from a run with a twentieth of it", "program": "VASP 6.6.1, with our DFT code for the permittivities", "known_error": "In 34 cases in oxides and halides, of which only three were free holes, it agreed with measurement on whether a carrier traps itself."}, "notes": ["A starting distortion around a single atom was calculated for Se and Bi, and for no other element.", "Only a few of the crystal's bonds and sites were distorted, so a trap elsewhere isn't ruled out.", "The values leave out spin–orbit coupling.", "The remaining notes are on the crystal's structure and ground state.", "The ground state's two gaps alone don't show whether spin–orbit coupling has inverted the bands.", "Without spin–orbit coupling, the gap in r²SCAN+rVV10 of a compound of Pb, Bi or Po can be far wider than the real one, as it is in PbTe and Bi₂Te₃.", "With spin–orbit coupling a gap in r²SCAN+rVV10 is usually too narrow, unless the bands are inverted, so it needn't be nearer the real one than the gap without."], "structure": {"cell": {"a": 4.163, "c": 16.638}, "sites": [["Ca", "2d", "1/3", "2/3", 0.1027], ["Bi", "2c", 0, 0, 0.3227], ["Se", "1a", 0, 0, 0], ["Se", "2d", "1/3", "2/3", 0.4147], ["Se", "2d", "1/3", "2/3", 0.7955]], "relaxed_in": "r²SCAN+rVV10", "starting_structure": "a calculated one, made by putting other elements into a structure from the Materials Project or the Crystallography Open Database and relaxing it with the learned potential PET-OMat"}, "values": {"trapping_energy_eV": 0.0}, "ground_state": {"method": "r²SCAN+rVV10", "program": "our DFT code", "energy_above_hull_meV_per_atom": 15, "magnetic_order": "none"}, "notes_on_the_results": {"notes": ["The supercell has 63 atoms, and its images lie 11.0 Å apart. In that cell, at one mean-value k-point, away from Γ, VASP relaxed seven starting distortions with PBEsol, in which none bound the hole, and then the likeliest of them with r²SCAN+rVV10. In r²SCAN+rVV10, at that k-point, the undistorted cell's highest filled orbital is 80% on Se and 20% on Bi, counting only what lies within spheres about the atoms.", "No self-trapped hole was found. From the likeliest starting structure it spread too far to count as localised in both functionals, even when the forces that it exerts on the atoms were artificially increased. So the trapping energy is given as 0. A large polaron, wider than the cell, isn't ruled out."]}, "run_times": {"this_property": ["Our DFT code, r²SCAN single point, 2 runs (9 atoms): 6 s (36 k-points) and 13 s (225 k-points) on 4 vCPUs (AMD EPYC).", "Our DFT code, r²SCAN single point with band energies, 2 runs (9 atoms, 36 k-points): 7 s (bands at 5 k-points) and 18 s (bands at 59 k-points) on 4 vCPUs (AMD EPYC).", "Our DFT code, r²SCAN DFPT Γ-point phonons, permittivity and Born charges with their ground state (9 atoms, 144 k-points, further k-points of its own for the field's response): 55 s on 16 vCPUs (AMD EPYC).", "pydefect, finite-size charge corrections, 2 runs: 3 to 4 s each on 4 vCPUs (AMD EPYC)."]}}